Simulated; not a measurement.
{"material": "Ag(001) on KCl(001) (rock salt structure)", "family": "metal films on oxides and halides", "design": {"metal": "Ag(001)", "substrate": "KCl(001)"}, "interface": "Ag(001) on KCl(001) (rock salt structure)", "metal_structure": "fcc", "model": "A clean film on a clean face, at 0 K. It is strained to a common cell with at least six of its atoms to a layer, and never to a smaller one or a multiple of that, even where the two lattices match, so it usually meets the face at many different sites. The work of adhesion is the work to part them, or twice the metal's surface energy if that is less. The contact angle follows from it by the Young–Dupré equation.", "method": "r²SCAN+rVV10 with PAW, in the DFT code. The learned potential PET-MAD searched for the face's reconstruction and the film's placing, and DFT relaxed the lowest that it found, with the ceramic's lower half held and the film's outer layers rigid. There is no dipole correction. Each material's crystal, the ceramic's surface energy and the metal's were calculated once beforehand, and aren't among this design's timed runs. The crystals are from the DFT code, and a surface energy whose method isn't given above is from the DFT code.", "check_against_measurements": {"summary": "The work of adhesion was compared with published wetting, mostly read at second hand (Harding 1970, Ogino 1973, Li 1992, Gladkikh 2015, and others). Nearly all is of liquid drops, whose works were divided by 0.78, the median ratio of the liquids' measured tensions to the calculated surface energies. On 46 pairs, changes were 0.73 J/m² off, against 0.84 for predicting none, but changes of substrate alone were no better than predicting none, and Fe, Co and Ni on silica came out about 1 J/m² too low. So the least change is supported only for a change of metal. A single contact angle, fitted to all pairs, does better, at 0.60. Pairs that reacted in the laboratory were left out, though some are allowed here, such as Ti on MgO. The angle was not scored, and the height and the barrier are unchecked. Three pairs that were found later, on Y₂O₃ and BaTiO₃, were missed by 0.4 to 0.6 J/m², and leave those figures nearly as they are. Only 16 of the listed crystals were compared, so the rest are unchecked, as are films of Sb, Bi and compounds.", "properties": {"work of adhesion": {"bar": "missed, with an error in a change of 0.73 J/m² where at most 0.45 was allowed, and 73% of signs right where 80% were needed", "least_change_taken_as_resolved": "0.8 J/m²"}}, "failed": {"a work of adhesion's change between two substrates": "an error in a change of 0.68 J/m², against a bar of 0.45 and 0.60 for predicting no change"}}, "work_of_adhesion_J_per_m2": 0.37, "work_to_part_J_per_m2": 0.37, "work_to_part_before_sides_relax_J_per_m2": 0.4, "work_to_part_by_PET_MAD_J_per_m2": 0.14, "given_back_as_sides_relax_J_per_m2": {"film": 0.02, "ceramic": 0.0}, "contact_angle_degrees": 135, "metal_surface_energy_J_per_m2": 1.29, "ceramic_surface_energy_mean_of_both_faces_J_per_m2": 0.21, "first_layer_above_highest_ceramic_atom_angstrom": 2.98, "first_layer_to_nearest_ceramic_atom": {"Ag–K": {"least_angstrom": 3.22, "mean_angstrom": 3.52, "film_atoms": 9, "film_atoms_near_the_least": 6, "near_means_within_angstrom": 0.35}, "Ag–Cl": {"least_angstrom": 2.96, "mean_angstrom": 3.51, "film_atoms": 9, "film_atoms_near_the_least": 4, "near_means_within_angstrom": 0.35}}, "in_the_top_angstrom_of_a_cell_of_the_bare_face": "1 Cl and 1 K", "area_angstrom2": 77.8, "film_principal_strains": [0.02, 0.02], "angle_as_laid_between_film_shortest_in_plane_bond_and_face_shortest_repeat_degrees": 0.0, "k_mesh": [3, 3, 1], "electron_barrier_with_HSE06_edges_eV": 2.51, "ceramic_HSE06_gap_on_its_mesh_eV": 6.6, "barrier_range_over_the_middle_atoms_eV": 0.06, "barrier_definition": "The bulk's HSE06 conduction edge, lined up on the electrostatic potential at the slab's middle atoms, less the slab's r²SCAN+rVV10 Fermi level. The range is the span of those atoms' line-ups. That span is between single sites of a thin, relaxed slab, and isn't the mean's error. In 173 test designs the innermost atoms alone moved the mean by at most about 0.25 eV.", "structure_relaxed_by_PET_MAD": {"cell_angstrom": [[8.818, 0.0, 0.0], [0.0, 8.818, 0.0], [0.0, 0.0, 26.48]], "elements": ["K", "K", "K", "K", "Cl", "Cl", "Cl", "Cl", "K", "K", "K", "K", "Cl", "Cl", "Cl", "Cl", "K", "K", "K", "K", "Cl", "Cl", "Cl", "Cl", "Ag", "Ag", "Ag", "Ag", "Ag", "Ag", "Ag", "Ag", "Ag", "Ag", "Ag", "Ag", "Ag", "Ag", "Ag", "Ag", "Ag", "Ag", "Ag", "Ag", "Ag", "Ag", "Ag", "Ag", "Ag", "Ag", "Ag", "Ag", "Ag", "Ag", "Ag", "Ag", "Ag", "Ag", "Ag", "Ag"], "positions_angstrom": [[2.206, 2.204, 5.518], [2.206, 6.613, 5.518], [6.615, 2.204, 5.518], [6.615, 6.613, 5.518], [0.0, 0.0, 5.5], [0.0, 4.409, 5.5], [4.409, 0.0, 5.5], [4.409, 4.409, 5.5], [0.0, 0.0, 8.635], [0.0, 4.409, 8.635], [4.409, 0.0, 8.635], [4.409, 4.409, 8.635], [2.204, 2.204, 8.635], [2.204, 6.613, 8.635], [6.613, 2.204, 8.635], [6.613, 6.613, 8.635], [2.222, 2.178, 11.754], [2.223, 6.595, 11.731], [6.636, 2.178, 11.76], [6.638, 6.594, 11.754], [0.039, -0.04, 11.807], [0.043, 4.404, 11.833], [4.413, -0.044, 11.83], [4.411, 4.407, 11.848], [9.734, 10.854, 15.0], [9.708, 7.95, 14.835], [9.702, 13.767, 14.801], [6.806, 10.851, 15.082], [6.802, 7.924, 14.996], [6.799, 13.783, 14.976], [12.692, 10.857, 14.977], [12.708, 7.955, 14.801], [12.705, 13.77, 14.768], [11.218, 12.375, 16.876], [11.219, 9.341, 16.89], [11.217, 6.44, 16.769], [8.299, 12.352, 16.942], [8.298, 9.358, 16.951], [8.314, 6.438, 16.889], [5.303, 12.354, 16.932], [5.305, 9.356, 16.942], [5.282, 6.439, 16.874], [9.744, 10.852, 18.943], [9.744, 7.912, 18.943], [9.744, 13.791, 18.943], [6.804, 10.852, 18.943], [6.804, 7.912, 18.943], [6.804, 13.791, 18.943], [12.683, 10.852, 18.943], [12.683, 7.912, 18.943], [12.683, 13.791, 18.943], [11.214, 12.321, 20.98], [11.214, 9.382, 20.98], [11.214, 6.443, 20.98], [8.274, 12.321, 20.98], [8.274, 9.382, 20.98], [8.274, 6.443, 20.98], [5.335, 12.321, 20.98], [5.335, 9.382, 20.98], [5.335, 6.443, 20.98]]}, "structure_relaxed_by_DFT": {"cell_angstrom": [[8.818, 0.0, 0.0], [0.0, 8.818, 0.0], [0.0, 0.0, 26.48]], "elements": ["K", "K", "K", "K", "Cl", "Cl", "Cl", "Cl", "K", "K", "K", "K", "Cl", "Cl", "Cl", "Cl", "K", "K", "K", "K", "Cl", "Cl", "Cl", "Cl", "Ag", "Ag", "Ag", "Ag", "Ag", "Ag", "Ag", "Ag", "Ag", "Ag", "Ag", "Ag", "Ag", "Ag", "Ag", "Ag", "Ag", "Ag", "Ag", "Ag", "Ag", "Ag", "Ag", "Ag", "Ag", "Ag", "Ag", "Ag", "Ag", "Ag", "Ag", "Ag", "Ag", "Ag", "Ag", "Ag"], "positions_angstrom": [[2.206, 2.204, 5.518], [2.206, 6.613, 5.518], [6.615, 2.204, 5.518], [6.615, 6.613, 5.518], [0.0, 0.0, 5.5], [0.0, 4.409, 5.5], [4.409, 0.0, 5.5], [4.409, 4.409, 5.5], [0.0, 0.0, 8.635], [0.0, 4.409, 8.635], [4.409, 0.0, 8.635], [4.409, 4.409, 8.635], [2.204, 2.204, 8.635], [2.204, 6.613, 8.635], [6.613, 2.204, 8.635], [6.613, 6.613, 8.635], [2.213, 2.193, 11.719], [2.214, 6.604, 11.702], [6.626, 2.193, 11.724], [6.626, 6.605, 11.719], [0.03, -0.029, 11.779], [0.031, 4.417, 11.792], [4.401, -0.03, 11.792], [4.402, 4.417, 11.794], [9.728, 10.858, 14.848], [9.716, 7.938, 14.717], [9.715, 13.784, 14.685], [6.797, 10.858, 14.932], [6.797, 7.926, 14.846], [6.795, 13.792, 14.823], [12.68, 10.859, 14.823], [12.688, 7.94, 14.681], [12.686, 13.786, 14.653], [11.209, 12.365, 16.717], [11.21, 9.36, 16.73], [11.21, 6.446, 16.645], [8.286, 12.352, 16.773], [8.285, 9.369, 16.782], [8.294, 6.445, 16.731], [5.301, 12.354, 16.762], [5.302, 9.368, 16.772], [5.29, 6.446, 16.716], [9.736, 10.858, 18.742], [9.736, 7.919, 18.742], [9.736, 13.798, 18.742], [6.796, 10.858, 18.742], [6.796, 7.919, 18.742], [6.796, 13.798, 18.742], [12.675, 10.858, 18.742], [12.675, 7.919, 18.742], [12.675, 13.798, 18.742], [11.205, 12.328, 20.78], [11.205, 9.389, 20.78], [11.205, 6.449, 20.78], [8.266, 12.328, 20.78], [8.266, 9.389, 20.78], [8.266, 6.449, 20.78], [5.327, 12.328, 20.78], [5.327, 9.389, 20.78], [5.327, 6.449, 20.78]]}, "run_times": ["search of a film's placings with PET-MAD (60 atoms): 38 s on 16 vCPUs (AMD EPYC).", "r²SCAN+rVV10 relaxation of a slab, 5 runs (24 to 60 atoms): 17 to 73 s each on 16 vCPUs (AMD EPYC).", "r²SCAN+rVV10 relaxation of a joined cell (60 atoms): 187 s on 16 vCPUs (Intel Xeon).", "r²SCAN+rVV10 relaxation of a bare slab, 2 runs (24 atoms): 33 to 58 s each on 16 vCPUs (AMD EPYC, Intel Xeon).", "r²SCAN+rVV10 relaxation of a bare film in the DFT code, 2 runs (36 atoms): 121 to 125 s each on 16 vCPUs (Intel Xeon).", "r²SCAN+rVV10 single point of a crystal (2 atoms): 4 s on 16 vCPUs (AMD EPYC).", "HSE06 single point of a crystal (2 atoms): 28 s on 16 vCPUs (Intel Xeon).", "r²SCAN+rVV10 single point of a joined cell (60 atoms): 42 s on 16 vCPUs (Intel Xeon)."]}